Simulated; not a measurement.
{"formula": "Ca2Cu3Ga6", "space_group": "P-62m", "property": "Bader charges", "method": {"name": "r²SCAN, with Bader's analysis of the density", "program": "our DFT code", "known_error": "In our tests on over 100 crystals, our DFT code's and VASP's mean charges of an element differed by 0.01 e in the median, and by about 0.3 e at most, in perchlorates, where our DFT code's match a calculation with all the electrons."}, "notes": ["Sites are numbered by element in the order of the structure's list, and are given only where an element's atoms differ by 0.05 e or more.", "A Bader charge is not an oxidation state: in a salt it's usually smaller, and in an alloy it also counts how the atoms share the space.", "Our own script averages the atoms' charges, and gives any maximum of the density on a bond between two like atoms of a non-metal or metalloid to those atoms.", "Electrons between the atoms, as in an electride, count as an atom's unless the density has a maximum there."], "structure": {"cell": {"a": 7.509, "c": 4.074}, "sites": [["Ca", "2c", "1/3", "2/3", 0], ["Cu", "3g", 0.365, 0, 0.5], ["Ga", "3f", 0.1978, 0, 0], ["Ga", "3g", 0.6921, 0, 0.5]], "relaxed_in": "r²SCAN", "starting_structure": "a calculated one from the Alexandria database"}, "values": {"mean_charges_e": {"Ca": 1.41, "Cu": -0.61, "Ga": -0.16}, "charges_of_unlike_sites_e": {"Ga1": -0.19, "Ga2": -0.14}, "mean_basin_volumes_Å3": {"Ca": 13.9, "Cu": 18.4, "Ga": 19.3}}, "ground_state": {"method": "r²SCAN", "program": "our DFT code", "energy_above_hull_meV_per_atom": 36, "magnetic_order": "none"}, "run_times": {"this_property": ["Our DFT code, r²SCAN single point with Bader charges (11 atoms, 588 k-points): 53 s on 4 vCPUs (AMD EPYC)."]}}